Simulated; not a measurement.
{"material": "amorphous Hf₀.₅Sc₀.₅O₁.₅N₀.₁₇ on monolayer MoTe₂", "family": "amorphous insulators on monolayer channels", "design": {"channel": "MoTe2", "host": "Hf", "guest": "Sc", "share": 0.5, "nitrogen": 0.1}, "what": "one periodic stack of amorphous Hf₀.₅Sc₀.₅O₁.₅N₀.₁₇ and monolayer MoTe₂, with two interfaces", "formula": "Hf27Mo12Sc27H8N9O85Te24", "method": "A stack is periodic, with one perfect trigonal prismatic sheet of 12 formula units between the two faces of a film of the insulator. The film was melted and quenched alone by the learned potential PET-MAD, with every mass set to 25 u, and four hydrogens on each face, which extra anions balance (two H₂O in an oxide). Restraints kept it within 21 Å, the anions apart, and each hydrogen on an anion near its face. That potential, with D3's dispersion, laid the sheet on the film and set the stack's height. Then r²SCAN+rVV10 relaxed its atoms for up to about eight steps at Γ, and r²SCAN at one other k-point lined up the sheet and the film's middle by the potentials at their atoms. The insulator's edges are medians over 6 cells of the glass alone, which PET-MAD quenched and r²SCAN relaxed. They are from PBE0 with 1/ε∞ of exact exchange, in one snapshot of PET-MAD's zero-point and 300 K vibrations. The sheet is cut from the 2H crystal, as r²SCAN+rVV10 relaxes that. Its edges are the free sheet's in HSE06, each moved as spin–orbit coupling moves r²SCAN's. The code is our DFT code, but for the crystal, the spin–orbit shifts and the glass's ε∞, which are VASP's.", "check_against_measurements": {"summary": "This method failed its check, against 20 barriers for holes by photoemission on MoS₂ and WS₂ of one or more layers. A change of insulator was 1.31 eV off (root mean square), where 0.5 was allowed and predicting no change gives 1.28. The values were 1.0 eV off, and the worst, one each of TiO₂ and ZnO, 2.5 eV. Three changes of channel on silica were 0.95 eV off, against 0.57. Six conduction edges by internal photoemission were from 0.4 eV too low to 1.4 eV too high. These figures are from before hydrogen was tethered to the anions in the melt. The channel's gap, which the barrier for electrons subtracts, is unchecked, as are the density, the permittivity and the bonds.", "properties": {}}, "caveats": ["The barriers rest on the dipoles of the film's faces, which the potential and the assumed amount of hydrogen set, and the standard errors leave that out. The potential feels no long-range field, and nothing keeps a film unpolarised. So a stack's barriers are for the film's middle, between faces whose own can differ by 2 eV. An insulator that is grown on a sheet may meet it quite differently, and its screening of the sheet's gap isn't included.", "A stack has a gap if r²SCAN gives it over 0.3 eV at its one k-point. The others are averaged in, and the mean is unsound if they are the majority.", "By our own rule, a cell is partly crystallised if its cations' strongest Bragg peak is over half a perfect crystal's. Glassy ones have 0.15 to 0.4 of it, and some lie between.", "The hybrid's gaps of these glasses can miss those of real films by about 2 eV either way. Silica's is 9.9 eV against a measured 8.9 (Afanas'ev and Stesmans, 2000).", "The quick quench leaves defects in some films, such as molecules of water, or silicon with under four anions."], "this_stack": {"electron_barrier_ev": 2.082, "hole_barrier_ev": 1.601, "r2scan_gap_at_one_k_point_ev": 1.521}, "mean_of_all_stacks": {"electron_barrier_ev": 1.89, "hole_barrier_ev": 1.794, "percent_with_a_gap": 100.0}, "partly_crystallised": false, "strongest_bragg_peak_of_the_cations": 0.228, "closest_pair_across_without_hydrogen": {"atoms": "Te–O", "angstrom": 2.98}, "hydrogens_on_no_anion": 0, "oxygens_with_two_or_more_hydrogens": 0, "quench_ps": 14.4, "structure_from_learned_potential": {"lattice_angstrom": [[12.271, 0.0, 0.0], [-6.135, 10.627, 0.0], [0.0, 0.0, 24.611]], "sites_fractional": [["Mo", 0.1682, 0.6573, 0.0649], ["Te", 0.8343, 0.3254, 0.9912], ["Te", 0.8339, 0.3235, 0.1373], ["Mo", 0.334, 0.9901, 0.0646], ["Te", 0.0015, 0.6576, 0.9925], ["Te", 0.0016, 0.6567, 0.1382], ["Mo", 0.167, 0.1564, 0.0645], ["Te", 0.8349, 0.8263, 0.9932], ["Te", 0.831, 0.824, 0.1376], ["Mo", 0.3311, 0.4869, 0.0627], ["Te", 0.0008, 0.1575, 0.9912], ["Te", 0.0007, 0.1579, 0.1372], ["Mo", 0.5005, 0.8234, 0.0634], ["Te", 0.1658, 0.4909, 0.9907], ["Te", 0.1676, 0.4895, 0.137], ["Mo", 0.5012, 0.3249, 0.0646], ["Te", 0.166, 0.9883, 0.9921], ["Te", 0.1679, 0.9907, 0.138], ["Mo", 0.6678, 0.6556, 0.0638], ["Te", 0.3335, 0.3209, 0.9908], ["Te", 0.3331, 0.3236, 0.137], ["Mo", 0.8337, 0.9927, 0.0644], ["Te", 0.5011, 0.6553, 0.9907], ["Te", 0.4979, 0.6517, 0.1339], ["Mo", 0.6674, 0.1583, 0.0636], ["Te", 0.3332, 0.8232, 0.9914], ["Te", 0.3355, 0.8241, 0.1375], ["Mo", 0.8341, 0.4912, 0.065], ["Te", 0.4995, 0.1573, 0.9914], ["Te", 0.5012, 0.1576, 0.1372], ["Mo", 0.0004, 0.8233, 0.0658], ["Te", 0.6681, 0.4896, 0.9911], ["Te", 0.6677, 0.4913, 0.1381], ["Mo", 0.0009, 0.3244, 0.0641], ["Te", 0.6673, 0.991, 0.9906], ["Te", 0.6664, 0.992, 0.1359], ["Hf", 0.2153, 0.7652, 0.5368], ["O", 0.9133, 0.5532, 0.5082], ["Sc", 0.6988, 0.356, 0.3279], ["O", 0.3988, 0.954, 0.342], ["O", 0.9169, 0.3426, 0.4957], ["Hf", 0.8483, 0.1384, 0.7531], ["O", 0.3434, 0.1233, 0.7823], ["O", 0.7, 0.3626, 0.4759], ["O", 0.2546, 0.9704, 0.4197], ["Sc", 0.0501, 0.526, 0.7733], ["O", 0.4165, 0.67, 0.8588], ["Sc", 0.4647, 0.8602, 0.2992], ["O", 0.3282, 0.6918, 0.269], ["Hf", 0.6582, 0.3335, 0.6519], ["O", 0.8999, 0.7521, 0.4756], ["N", 0.8014, 0.9446, 0.776], ["O", 0.449, 0.4286, 0.5409], ["Sc", 0.3959, 0.9959, 0.6174], ["O", 0.8151, 0.2917, 0.6184], ["Sc", 0.8081, 0.558, 0.4422], ["Hf", 0.214, 0.175, 0.7935], ["O", 0.4139, 0.6454, 0.5496], ["Sc", 0.6387, 0.8468, 0.7251], ["O", 0.2087, 0.3671, 0.4997], ["Sc", 0.7923, 0.645, 0.3206], ["Hf", 0.6897, 0.0652, 0.6293], ["O", 0.686, 0.716, 0.6826], ["Sc", 0.5787, 0.9636, 0.5034], ["O", 0.5726, 0.147, 0.6312], ["O", 0.7942, 0.8589, 0.4078], ["Sc", 0.661, 0.7713, 0.2687], ["O", 0.2567, 0.1661, 0.514], ["Hf", 0.9515, 0.9204, 0.7527], ["O", 0.8144, 0.2789, 0.3003], ["O", 0.754, 0.4785, 0.5965], ["O", 0.8448, 0.527, 0.2892], ["O", 0.3454, 0.4853, 0.347], ["O", 0.4701, 0.188, 0.4402], ["O", 0.4462, 0.512, 0.7412], ["Hf", 0.9046, 0.6421, 0.7003], ["O", 0.4956, 0.6316, 0.4398], ["O", 0.85, 0.6732, 0.8907], ["Hf", 0.6056, 0.811, 0.4086], ["N", 0.3058, 0.7983, 0.6112], ["Sc", 0.242, 0.9223, 0.7678], ["O", 0.6346, 0.9933, 0.4159], ["O", 0.1198, 0.8253, 0.6861], ["O", 0.1283, 0.3601, 0.7032], ["O", 0.5335, 0.9475, 0.5829], ["O", 0.1525, 0.4753, 0.41], ["O", 0.4086, 0.543, 0.6378], ["O", 0.7104, 0.1431, 0.5185], ["Hf", 0.8079, 0.8588, 0.6245], ["O", 0.5993, 0.5961, 0.8311], ["O", 0.5384, 0.8669, 0.7816], ["N", 0.9898, 0.9792, 0.6713], ["O", 0.8348, 0.8155, 0.2859], ["N", 0.0164, 0.555, 0.6924], ["Sc", 0.9018, 0.2006, 0.5462], ["O", 0.2817, 0.0886, 0.6362], ["O", 0.6683, 0.4082, 0.8296], ["N", 0.7105, 0.1616, 0.8101], ["Sc", 0.8693, 0.6671, 0.5564], ["O", 0.6546, 0.8485, 0.4901], ["Hf", 0.7334, 0.0926, 0.3428], ["O", 0.2581, 0.2284, 0.718], ["O", 0.3715, 0.7162, 0.7039], ["Hf", 0.4137, 0.5146, 0.8196], ["Sc", 0.2968, 0.5179, 0.705], ["O", 0.5406, 0.8104, 0.2305], ["O", 0.1377, 0.7342, 0.4562], ["O", 0.0511, 0.9281, 0.3519], ["Sc", 0.5467, 0.5339, 0.6746], ["O", 0.5933, 0.2289, 0.7318], ["Sc", 0.3396, 0.0642, 0.4917], ["O", 0.7493, 0.4668, 0.7121], ["Hf", 0.8603, 0.8958, 0.4936], ["Sc", 0.5608, 0.6313, 0.5164], ["Sc", 0.9122, 0.9517, 0.3422], ["Sc", 0.4423, 0.1244, 0.3666], ["Sc", 0.8056, 0.3872, 0.5441], ["O", 0.187, 0.7223, 0.7654], ["O", 0.8911, 0.7358, 0.6362], ["O", 0.8672, 0.2138, 0.401], ["O", 0.3889, 0.8941, 0.485], ["Hf", 0.9902, 0.5573, 0.3383], ["Hf", 0.5276, 0.3572, 0.4835], ["N", 0.4973, 0.3425, 0.653], ["Sc", 0.4479, 0.7529, 0.6169], ["Sc", 0.3169, 0.4618, 0.4311], ["O", 0.0583, 0.7429, 0.5749], ["Hf", 0.2454, 0.4701, 0.5718], ["O", 0.3779, 0.923, 0.8104], ["O", 0.6149, 0.0456, 0.2756], ["O", 0.9449, 0.1022, 0.4961], ["Hf", 0.7625, 0.5961, 0.8231], ["O", 0.1681, 0.6895, 0.3533], ["O", 0.9148, 0.1186, 0.3225], ["O", 0.6101, 0.6117, 0.3043], ["O", 0.0347, 0.1398, 0.7638], ["O", 0.9203, 0.1795, 0.6756], ["Hf", 0.0957, 0.186, 0.6765], ["O", 0.9317, 0.6794, 0.3765], ["Sc", 0.0494, 0.5154, 0.4682], ["Hf", 0.7462, 0.3452, 0.7806], ["O", 0.4755, 0.2186, 0.5438], ["N", 0.8758, 0.7295, 0.7631], ["Hf", 0.2631, 0.5903, 0.333], ["Hf", 0.1244, 0.178, 0.4734], ["O", 0.1749, 0.5796, 0.5287], ["Hf", 0.2004, 0.7073, 0.6776], ["O", 0.6451, 0.1968, 0.3717], ["Sc", 0.4973, 0.4477, 0.3486], ["O", 0.0408, 0.9861, 0.4562], ["O", 0.9026, 0.5242, 0.8014], ["O", 0.6369, 0.8656, 0.6423], ["O", 0.7376, 0.746, 0.5565], ["O", 0.3886, 0.9937, 0.7061], ["O", 0.9646, 0.9139, 0.5644], ["Hf", 0.0263, 0.2967, 0.3621], ["O", 0.138, 0.2463, 0.3985], ["Hf", 0.3651, 0.267, 0.5893], ["O", 0.1095, 0.9753, 0.7963], ["O", 0.9112, 0.3348, 0.7491], ["Sc", 0.4006, 0.1785, 0.7059], ["O", 0.6559, 0.8885, 0.3278], ["O", 0.6824, 0.4899, 0.3728], ["O", 0.6624, 0.5474, 0.4861], ["Sc", 0.3054, 0.833, 0.4067], ["Hf", 0.06, 0.8492, 0.4198], ["Hf", 0.0951, 0.909, 0.6163], ["O", 0.4254, 0.38, 0.4232], ["O", 0.0467, 0.3443, 0.5868], ["Hf", 0.5407, 0.0357, 0.7646], ["O", 0.259, 0.5426, 0.7864], ["Sc", 0.3565, 0.7436, 0.7928], ["N", 0.5036, 0.2876, 0.3125], ["O", 0.1936, 0.5443, 0.6392], ["O", 0.8167, 0.0293, 0.5885], ["O", 0.8996, 0.4547, 0.4005], ["O", 0.4157, 0.7531, 0.3732], ["Sc", 0.7473, 0.238, 0.4465], ["N", 0.6786, 0.0431, 0.7114], ["O", 0.2139, 0.2847, 0.6111], ["O", 0.075, 0.4518, 0.311], ["Hf", 0.999, 0.3835, 0.6605], ["O", 0.2497, 0.9505, 0.5565], ["O", 0.3051, 0.3332, 0.8367], ["H", 0.4686, 0.2642, 0.2738], ["H", 0.4542, 0.739, 0.2276], ["H", 0.6067, 0.1067, 0.2544], ["H", 0.8549, 0.2936, 0.2655], ["H", 0.8694, 0.7565, 0.901], ["H", 0.7559, 0.9071, 0.8118], ["H", 0.4964, 0.728, 0.8749], ["H", 0.7129, 0.1479, 0.8509]]}, "structure_after_r2scan": {"lattice_angstrom": [[12.271, 0.0, 0.0], [-6.135, 10.627, 0.0], [0.0, 0.0, 24.611]], "sites_fractional": [["Mo", 0.2227, 0.6793, 0.0565], ["Te", 0.8903, 0.348, 0.9842], ["Te", 0.8902, 0.3478, 0.1298], ["Mo", 0.3892, 0.0159, 0.0563], ["Te", 0.0563, 0.681, 0.9836], ["Te", 0.057, 0.681, 0.13], ["Mo", 0.2229, 0.1801, 0.057], ["Te", 0.8911, 0.8523, 0.9856], ["Te", 0.8911, 0.8488, 0.1301], ["Mo", 0.3882, 0.5131, 0.0569], ["Te", 0.0564, 0.1814, 0.9841], ["Te", 0.058, 0.1828, 0.1308], ["Mo", 0.5581, 0.8493, 0.0575], ["Te", 0.223, 0.5135, 0.9831], ["Te", 0.2237, 0.5151, 0.1308], ["Mo", 0.5573, 0.3482, 0.0577], ["Te", 0.223, 0.0148, 0.9829], ["Te", 0.2239, 0.0148, 0.1303], ["Mo", 0.7261, 0.6797, 0.0569], ["Te", 0.3906, 0.3476, 0.984], ["Te", 0.3891, 0.3471, 0.1302], ["Mo", 0.8898, 0.0177, 0.0582], ["Te", 0.5588, 0.6812, 0.985], ["Te", 0.5589, 0.6793, 0.1286], ["Mo", 0.7227, 0.1806, 0.057], ["Te", 0.3905, 0.848, 0.9838], ["Te", 0.388, 0.8485, 0.1286], ["Mo", 0.889, 0.5147, 0.057], ["Te", 0.557, 0.1824, 0.9835], ["Te", 0.5561, 0.1805, 0.1302], ["Mo", 0.0587, 0.8492, 0.057], ["Te", 0.7218, 0.5122, 0.9838], ["Te", 0.7241, 0.5141, 0.1311], ["Mo", 0.0585, 0.3489, 0.0572], ["Te", 0.7236, 0.0149, 0.9839], ["Te", 0.7228, 0.0158, 0.1311], ["Hf", 0.2001, 0.7577, 0.5385], ["O", 0.8964, 0.5452, 0.5101], ["Sc", 0.6865, 0.3505, 0.3268], ["O", 0.3829, 0.9456, 0.3458], ["O", 0.9003, 0.3349, 0.4977], ["Hf", 0.8336, 0.1328, 0.7561], ["O", 0.3286, 0.1153, 0.7844], ["O", 0.6845, 0.3547, 0.4768], ["O", 0.2346, 0.9581, 0.4236], ["Sc", 0.0361, 0.5184, 0.7751], ["O", 0.4079, 0.664, 0.8614], ["Sc", 0.4522, 0.8575, 0.3012], ["O", 0.3257, 0.6894, 0.2706], ["Hf", 0.6439, 0.3272, 0.6543], ["O", 0.8838, 0.7448, 0.4773], ["N", 0.789, 0.9411, 0.779], ["O", 0.4334, 0.4213, 0.5421], ["Sc", 0.3812, 0.9875, 0.6195], ["O", 0.7999, 0.2839, 0.6202], ["Sc", 0.7924, 0.5499, 0.4437], ["Hf", 0.2002, 0.1678, 0.7965], ["O", 0.3962, 0.6351, 0.5507], ["Sc", 0.6254, 0.8423, 0.7277], ["O", 0.1912, 0.359, 0.5001], ["Sc", 0.7764, 0.6391, 0.3227], ["Hf", 0.6747, 0.0586, 0.632], ["O", 0.6775, 0.7163, 0.6872], ["Sc", 0.5623, 0.9552, 0.5063], ["O", 0.5568, 0.1402, 0.6344], ["O", 0.7786, 0.8518, 0.4081], ["Sc", 0.6416, 0.7637, 0.2704], ["O", 0.2393, 0.1589, 0.5153], ["Hf", 0.9381, 0.9152, 0.7552], ["O", 0.8059, 0.2752, 0.3022], ["O", 0.7369, 0.471, 0.598], ["O", 0.8308, 0.5224, 0.2905], ["O", 0.3301, 0.4782, 0.3485], ["O", 0.4527, 0.1805, 0.441], ["O", 0.4351, 0.5014, 0.7441], ["Hf", 0.8945, 0.6383, 0.7028], ["O", 0.4827, 0.6252, 0.4414], ["O", 0.8528, 0.6891, 0.8898], ["Hf", 0.5913, 0.805, 0.4107], ["N", 0.2916, 0.7896, 0.613], ["Sc", 0.2268, 0.9144, 0.7703], ["O", 0.6207, 0.9897, 0.4178], ["O", 0.1038, 0.8161, 0.6882], ["O", 0.1148, 0.3556, 0.7062], ["O", 0.5185, 0.9407, 0.5854], ["O", 0.1373, 0.4684, 0.411], ["O", 0.4108, 0.5518, 0.642], ["O", 0.6945, 0.1357, 0.5207], ["Hf", 0.7934, 0.8531, 0.627], ["O", 0.5881, 0.5893, 0.8337], ["O", 0.525, 0.862, 0.7846], ["N", 0.9763, 0.9734, 0.6737], ["O", 0.8143, 0.8082, 0.2868], ["N", 0.0044, 0.5481, 0.6936], ["Sc", 0.8866, 0.1933, 0.5482], ["O", 0.2665, 0.0834, 0.6379], ["O", 0.6643, 0.4056, 0.8351], ["N", 0.6968, 0.1576, 0.812], ["Sc", 0.8537, 0.6596, 0.5583], ["O", 0.6406, 0.842, 0.4917], ["Hf", 0.7193, 0.0876, 0.3449], ["O", 0.2447, 0.2224, 0.7209], ["O", 0.3588, 0.7096, 0.7066], ["Hf", 0.4008, 0.5063, 0.822], ["Sc", 0.2882, 0.5109, 0.7067], ["O", 0.5432, 0.8301, 0.2293], ["O", 0.1196, 0.7211, 0.458], ["O", 0.0329, 0.9173, 0.3529], ["Sc", 0.5409, 0.5316, 0.6786], ["O", 0.5793, 0.2252, 0.7343], ["Sc", 0.3222, 0.0572, 0.4934], ["O", 0.7348, 0.464, 0.7139], ["Hf", 0.8466, 0.8904, 0.4958], ["Sc", 0.5468, 0.6235, 0.5185], ["Sc", 0.8972, 0.9459, 0.3429], ["Sc", 0.4372, 0.1204, 0.3673], ["Sc", 0.7888, 0.3792, 0.5457], ["O", 0.1733, 0.7135, 0.7678], ["O", 0.8758, 0.7287, 0.6381], ["O", 0.8543, 0.2087, 0.4026], ["O", 0.3725, 0.8832, 0.4873], ["Hf", 0.9775, 0.5538, 0.3394], ["Hf", 0.5119, 0.3495, 0.4846], ["N", 0.4834, 0.3364, 0.6548], ["Sc", 0.4337, 0.7413, 0.6195], ["Sc", 0.3031, 0.4572, 0.4325], ["O", 0.0434, 0.7373, 0.5761], ["Hf", 0.2271, 0.4623, 0.572], ["O", 0.3632, 0.9162, 0.8129], ["O", 0.5906, 0.0508, 0.2816], ["O", 0.9303, 0.0956, 0.4978], ["Hf", 0.7537, 0.5948, 0.8254], ["O", 0.1557, 0.6856, 0.3535], ["O", 0.8967, 0.1116, 0.3232], ["O", 0.5931, 0.6058, 0.3072], ["O", 0.022, 0.1335, 0.7655], ["O", 0.9059, 0.1746, 0.6789], ["Hf", 0.0828, 0.1817, 0.6797], ["O", 0.9155, 0.6716, 0.378], ["Sc", 0.0334, 0.5082, 0.4694], ["Hf", 0.733, 0.3417, 0.7824], ["O", 0.4596, 0.211, 0.5449], ["N", 0.8626, 0.7255, 0.7652], ["Hf", 0.2511, 0.5861, 0.3334], ["Hf", 0.1082, 0.1707, 0.4733], ["O", 0.1565, 0.5701, 0.5311], ["Hf", 0.1888, 0.6998, 0.6797], ["O", 0.6353, 0.1962, 0.3738], ["Sc", 0.4817, 0.4402, 0.3499], ["O", 0.0237, 0.979, 0.4566], ["O", 0.892, 0.5252, 0.8007], ["O", 0.6236, 0.861, 0.6447], ["O", 0.7234, 0.74, 0.5588], ["O", 0.3727, 0.9856, 0.7087], ["O", 0.9513, 0.9087, 0.566], ["Hf", 0.0115, 0.2927, 0.3627], ["O", 0.12, 0.2373, 0.3983], ["Hf", 0.3511, 0.2613, 0.5909], ["O", 0.0948, 0.9675, 0.7996], ["O", 0.897, 0.3302, 0.7521], ["Sc", 0.3849, 0.1713, 0.7075], ["O", 0.6377, 0.8817, 0.3294], ["O", 0.6675, 0.4821, 0.3737], ["O", 0.6469, 0.5402, 0.4871], ["Sc", 0.2896, 0.8238, 0.4091], ["Hf", 0.0429, 0.8409, 0.4214], ["Hf", 0.0802, 0.9025, 0.6183], ["O", 0.4095, 0.3737, 0.4248], ["O", 0.0309, 0.3366, 0.5887], ["Hf", 0.5261, 0.0306, 0.7677], ["O", 0.2528, 0.537, 0.7882], ["Sc", 0.3448, 0.7372, 0.796], ["N", 0.4911, 0.2825, 0.3139], ["O", 0.1845, 0.5374, 0.6411], ["O", 0.803, 0.024, 0.5909], ["O", 0.8892, 0.4511, 0.4018], ["O", 0.4001, 0.7457, 0.3757], ["Sc", 0.7328, 0.2293, 0.4489], ["N", 0.6646, 0.038, 0.7143], ["O", 0.205, 0.2866, 0.6149], ["O", 0.0626, 0.4486, 0.3116], ["Hf", 0.985, 0.3767, 0.6625], ["O", 0.2369, 0.9433, 0.5589], ["O", 0.2906, 0.3257, 0.8395], ["H", 0.4508, 0.2515, 0.2765], ["H", 0.4631, 0.7607, 0.2173], ["H", 0.6182, 0.0816, 0.2454], ["H", 0.8535, 0.2952, 0.269], ["H", 0.9243, 0.7698, 0.8808], ["H", 0.7392, 0.9003, 0.8136], ["H", 0.4897, 0.7211, 0.8764], ["H", 0.7004, 0.1451, 0.8528]]}, "definitions": "The barrier for holes is the channel's valence edge less the insulator's, and that for electrons is the insulator's conduction edge less the channel's. By our own rule, the glass's valence edge passes over one filled level for every 20 anions, which in oxides usually puts it 0.2 to 0.7 eV under the highest, and with nitrogen can put it further. Its conduction edge passes over up to as many empty levels that are spread over fewer than ten atoms.", "run_times": ["r²SCAN and HSE06 on the channel in our DFT code, 2 runs (3 to 12 atoms): 17 to 235 s each on 16 vCPUs (AMD EPYC, Intel Xeon).", "melt, quench and vibrations of the glass with PET-MAD, 6 runs (101 atoms): 1,598 to 2,360 s each on 4 vCPUs (AMD EPYC).", "r²SCAN relaxation of the glass in our DFT code, 6 runs (101 atoms): 128 to 354 s each on 16 vCPUs (AMD EPYC, Intel Xeon).", "levels of the glass in our DFT code, once with HSE06 and twice with dielectric-dependent PBE0, 6 runs (101 atoms): 364 to 923 s each on 16 vCPUs (AMD EPYC, Intel Xeon).", "melt and quench of the film with PET-MAD, 16 runs (156 atoms): 2,751 to 3,419 s each on 4 vCPUs (AMD EPYC).", "relaxation of the sheet on the film with PET-MAD and D3, 16 runs (192 atoms): 539 to 906 s each on 4 vCPUs (AMD EPYC).", "r²SCAN+rVV10 relaxation of the stack in our DFT code, 16 runs (192 atoms): 168 to 335 s each on 16 vCPUs (AMD EPYC, Intel Xeon)."]}